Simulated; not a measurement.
{"formula": "Ti2Pd3Au4", "space_group": "C2/m", "property": "optical response and colour of a metal", "method": {"name": "r²SCAN", "program": "dft", "known_error": "In our tests on 21 metals, its reflectance near 633 nm missed the measured one by 4 percentage points in the median, but by 19 to 28 in copper, TiN and AuAl₂, and in an earlier test by 38 in VN."}, "notes": ["The spectrum is that of independent particles, without local fields or spin–orbit coupling. The free electrons' damping isn't calculated, but taken as 0.1 eV. The transitions between bands are smeared by 0.1 eV, and their lifetimes, which would smooth peaks and dips, are left out.", "A reflectance is a flat surface's at normal incidence, and the colour is that of its mirror reflection in daylight. They and ε are means over polarisations. The film is free-standing and has that mean ε, and the sunlight is AM1.5G. The sphere is far smaller than the wavelength, and a value for a range is a mean over photon energy. The dip is the lowest clear local minimum from 390 to 750 nm, and its place is only rough.", "r²SCAN puts the filled d bands of Au too high, so any transitions from them begin too low, in a true metal by some tenths of an eV.", "The lowest plasmon is taken as the first energy at which ε₁ rises through zero with an ε₂ under 2, or under 5 if that zero is sharp."], "values": {"unscreened_plasma_energy_of_free_electrons_eV": 2.98, "least_unscreened_plasma_energy_over_polarisations_eV": 2.55, "polarisation_of_plasmon_and_onset": "in the direction in which the crystal conducts best", "lowest_plasmon_eV": null, "interband_onset_eV": null, "reflectance_percent": {"450 nm": 61, "550 nm": 56, "633 nm": 54, "650 nm": 54}, "permittivity_at_633_nm": {"ε1": 11, "ε2": 27}, "dip_in_reflectance": {"wavelength_nm": 690, "reflectance_percent": 53}, "interband_ε2": {"0.5 eV": 49, "0.75 eV": 32, "1 eV": 30, "1.25 eV": 32, "1.5 eV": 29, "2 eV": 27, "3 eV": 27, "5 eV": 5.9}, "colour_CIELAB": {"L*": 80, "a*": 0, "b*": -5, "C*": 5}, "sunlight_absorbed_by_an_opaque_piece_percent": 42, "daylight_through_a_10_nm_film_percent": 14, "width_of_hyperbolic_range_eV": 0.0, "absorption_of_a_small_sphere_in_water_um2_per_um3": {"400 to 700 nm": 8.0, "700 to 1350 nm": 3.6}, "mean_interband_ε2_from_800_to_2500_nm": 33}, "structure": {"cell": {"a": 9.137, "b": 3.914, "c": 8.56, "beta": 110.24}, "sites": [["Ti", "4i", 0.3285, 0, 0.7667], ["Pd", "2a", 0, 0, 0], ["Pd", "4i", 0.325, 0, 0.4367], ["Au", "4i", 0.0028, 0, 0.3317], ["Au", "4i", 0.3341, 0, 0.1091]], "relaxed_in": "r²SCAN", "starting_structure": "a calculated one from the Alexandria database"}, "ground_state": {"method": "r²SCAN", "program": "dft", "energy_above_hull_meV_per_atom": 3, "magnetic_order": "none"}, "notes_on_the_results": {"notes": ["The free electrons' plasma energy is 2.98 eV (3.4 along b, 2.9 at 22° from a and 2.5 at 42° from c). The plasmon is given for light polarised in the direction in which the crystal conducts best. That polarisation's ε₁ first rises through zero at 0.57 eV, but with an ε₂ of 42 that is too damped to count as a plasmon. That polarisation has no plasmon up to 24 eV.", "Up to 8 eV, the mean ε₂ of the transitions between bands has a local peak of 32 at 2.5 eV. For light polarised in the direction in which the crystal conducts best, the ε₂ of the transitions between bands is already over 1 at 0.3 eV, the lowest energy that is looked at, so no onset is given.", "At 633 nm, depending on the polarisation, the reflectance runs from 53 to 56%, a contrast of 3 points.", "The absorption of a small sphere of it in water has no strong, clear peak between 0.5 and 5 eV, but rises to 90 μm² per μm³ by 5 eV. The sphere's plasmon needs ε₁ near −3.5 and a small ε₂.", "From 0.3 eV, the lowest energy that is looked at, to 0.74 eV, ε₁ is negative for one polarisation and positive for another, and that is the widest of several such stretches. But to count as hyperbolic it has to be larger in size than ε₂ in both, and no such range is 0.05 eV wide. Within that stretch it comes nearest at 0.56 eV, where ε is −17 + 55i at 9° from c and 17 + 45i nearly perpendicular to the bc plane."]}, "run_times": {"this_property": ["r²SCAN single point with independent-particle optics (9 atoms, 480 k-points, 240-point k-mesh for the optics, 147 bands, k·p interpolation between the k-points): 58 s on 16 vCPUs (AMD EPYC)."]}}